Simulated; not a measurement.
{"series": "A molecule parts over two of the surface's atoms (the etchant: HF; the proton's relay: HF; the cation's halogens: F₂; the atoms to which its halves are drawn: a cation and O)", "what_changes": "the surface and its site", "about": "These values are gathered from the members' own records, and the series may have further members that aren't given here. A pair of members is compared in the methods that have both. The methods disagree on it if two put it in opposite orders, each by more than any stated margin, and it's otherwise too close to tell if one is within that margin. Signs are counted likewise. A percentage is null where the mean size is within the margin. Agreement between methods doesn't show that they're right.", "quantities": [{"quantity": "the adsorption energy, in eV", "methods_and_checks": ["Plane-wave PAW DFT on slabs in the DFT code, with no zero-point terms. A learned potential proposed the structures, r²SCAN+rVV10 converged them, and any other method is a single point on those. This sort of step hasn't been checked against measurements. Where 17 saddles from the same search were set against experiments, mostly for small molecules on silicon and metals, r²SCAN+rVV10's energy from the gas was off by 0.38 eV on average (70% of their mean size), and too low in 16. RPBE has no dispersion term, so can put a state that dispersion binds, as it does a large adsorbed molecule, far too high. The methods' agreement is therefore also counted without it."], "members": [{"member": "fluorinated monoclinic HfO₂(001), with 7.6 bridging F per nm²; site 1, Hf and O", "note": "Its own record lists a doubt.", "HSE06-D3(BJ)": -1.39, "rev-vdW-DF2": -1.36, "RPBE": -0.69, "ωB97M-V": -1.46}, {"member": "fluorinated rutile TiO₂(110), with 5.2 terminal F and 5.2 bridging F per nm²; site 2, Ti and O", "note": "Its own record lists a doubt.", "r²SCAN+rVV10": -0.69, "HSE06-D3(BJ)": -0.58, "rev-vdW-DF2": -0.54, "RPBE": -0.11, "ωB97M-V": -0.59}]}, {"quantity": "the reaction energy, in eV", "methods_and_checks": ["Plane-wave PAW DFT on slabs in the DFT code, with no zero-point terms. A learned potential proposed the structures, r²SCAN+rVV10 converged them, and any other method is a single point on those. This sort of step hasn't been checked against measurements. Where 17 saddles from the same search were set against experiments, mostly for small molecules on silicon and metals, r²SCAN+rVV10's energy from the gas was off by 0.38 eV on average (70% of their mean size), and too low in 16. RPBE has no dispersion term, so can put a state that dispersion binds, as it does a large adsorbed molecule, far too high. The methods' agreement is therefore also counted without it."], "members": [{"member": "fluorinated monoclinic HfO₂(001), with 7.6 bridging F per nm²; site 1, Hf and O", "note": "Its own record lists a doubt.", "r²SCAN+rVV10": -1.67, "HSE06-D3(BJ)": -1.54, "rev-vdW-DF2": -1.43, "RPBE": -0.98, "ωB97M-V": -1.66}, {"member": "fluorinated rutile TiO₂(110), with 5.2 terminal F and 5.2 bridging F per nm²; site 2, Ti and O", "note": "Its own record lists a doubt. It's to the lowest product found, which is at another bond or site than the path. The path's own is +0.43 eV in r²SCAN+rVV10. The lowest product also has Ti103–F127 and Ti103–F130 formed, and O94–Ti103 and Ti103–O116 parted, which its energy includes. In the lowest product H136 lies 2.8 Å under Ti103, where it may not get directly from the gas.", "r²SCAN+rVV10": -1.07, "HSE06-D3(BJ)": -0.82, "rev-vdW-DF2": -1.06, "RPBE": -1.22, "ωB97M-V": -1.05}], "agreement": {"margin": 0.03, "all methods but RPBE": {"on_each_member's_sign": {"agree": 2, "disagree": 0}, "on_each_pair's_order": {"agree": 1, "disagree": 0}}, "all methods": {"on_each_member's_sign": {"agree": 2, "disagree": 0}, "on_each_pair's_order": {"agree": 0, "disagree": 1}}, "HSE06-D3(BJ) against r²SCAN+rVV10": {"on_each_member's_sign": {"agree": 2, "disagree": 0}, "on_each_pair's_order": {"agree": 1, "disagree": 0}, "mean_difference": 0.19, "mean_absolute_difference_as_percent_of_the_mean_size": 13.9, "mean_absolute_difference_in_changes_between_members_as_percent_of_their_mean_size": 20.0}, "rev-vdW-DF2 against r²SCAN+rVV10": {"on_each_member's_sign": {"agree": 2, "disagree": 0}, "on_each_pair's_order": {"agree": 1, "disagree": 0}, "mean_difference": 0.125, "mean_absolute_difference_as_percent_of_the_mean_size": 9.1, "mean_absolute_difference_in_changes_between_members_as_percent_of_their_mean_size": 38.3}, "ωB97M-V against r²SCAN+rVV10": {"on_each_member's_sign": {"agree": 2, "disagree": 0}, "on_each_pair's_order": {"agree": 1, "disagree": 0}, "mean_difference": 0.015, "mean_absolute_difference_as_percent_of_the_mean_size": 1.1, "mean_absolute_difference_in_changes_between_members_as_percent_of_their_mean_size": 1.7}, "RPBE against r²SCAN+rVV10": {"on_each_member's_sign": {"agree": 2, "disagree": 0}, "on_each_pair's_order": {"agree": 0, "disagree": 1}, "mean_difference": 0.27, "mean_absolute_difference_as_percent_of_the_mean_size": 30.7, "mean_absolute_difference_in_changes_between_members_as_percent_of_their_mean_size": 140.0}}}]}